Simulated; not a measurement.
{"formula": "AuNbS3", "space_group": "Cmcm", "property": "relaxed structure and formation energy", "method": {"name": "r²SCAN", "program": "dft", "known_error": "On compounds other than oxides and halides in our tests, it missed measured formation enthalpies by 0.06 eV per atom and volumes by 1.6% on average. Its competing phases and elements may have used any of our builds. Put on one zero, their energies agreed within 0.13 meV per atom in nine of ten, but about one magnetic run in fifty ended in another state."}, "notes": ["A learned potential took the relaxation's first steps, and DFT finished it. No distortion of lower symmetry was looked for, except any that an order of spins or orbitals brings, so the crystal may be unstable against one.", "The values with spin–orbit coupling rest on a further run, with no atom moved. All the others leave it out.", "The hull is built from a list of measured and predicted phases of these elements, in the same method. Most of those were relaxed by a learned potential and then loosely by DFT, which in a few left the potential's cell as it was.", "In our tests the cohesive energies of 22 transition metals missed by 0.4 eV per atom on average, and a compound carries its elements' errors in proportion.", "A label such as S1 counts that element's sites, in the structure's order.", "The formation energy is relative to fcc Au, bcc Nb and orthorhombic S₈.", "Our list of phases has no other structure of this formula, so none was compared."], "caution": "Some of these results are doubtful; see the notes after them.", "structure": {"cell": {"a": 3.397, "b": 14.357, "c": 7.658}, "sites": [["Au", "4a", 0, 0, 0], ["Nb", "4c", 0, 0.2657, 0.25], ["S", "4c", 0, 0.9039, 0.25], ["S", "8f", 0, 0.3235, 0.5728]], "relaxed_in": "r²SCAN", "before_relaxation": {"source": "a calculated one from the Alexandria database", "space_group": "Cmcm", "cell": {"a": 3.4, "b": 14.483, "c": 7.695}, "sites": [["Au", "4a", 0, 0, 0], ["Nb", "4c", 0, 0.2657, 0.25], ["S", "4c", 0, 0.903, 0.25], ["S", "8f", 0, 0.3236, 0.5721]]}}, "values": {"formation_energy_eV_per_atom": -0.733, "energy_above_hull_meV_per_atom": 53, "cohesive_energy_eV_per_atom": 4.48, "band_gap_eV": 0.0, "states_at_fermi_level_per_eV_per_atom": 0.019, "unenhanced_sommerfeld_coefficient_mJ_per_K2_per_mol_of_atoms": 0.04, "density_g_per_cm3": 6.86, "volume_Å3_per_atom": 18.68, "magnetic_order": "none", "formation_energy_with_spin_orbit_eV_per_atom": -0.723, "band_gap_with_spin_orbit_eV": 0.0, "states_at_fermi_level_with_spin_orbit_per_eV_per_atom": 0.02, "dimensions_of_bonding": 3, "is_polar": false, "nearest_neighbours_Å": {"Au–S": 2.36, "Nb–S": 2.52}, "neighbours": {"Au": "6 S (2 at 2.36 and 4 at 3.10 Å, the nearest two 180° apart)", "Nb": "8 S (4 at 2.52 and 4 at 2.61 Å)", "S1": "2 Au at 2.36 Å (108° apart) and 2 Nb at 2.61 Å", "S2": "3 Nb (2 at 2.52 and 1 at 2.61 Å), 1 S at 2.71 Å and 2 Au at 3.10 Å"}, "shortest_distances_of_other_pairs_Å": {"Au–Au": 3.4, "Nb–Nb": 3.4}, "lowest_mixture_of_other_formulas": [{"formula": "NbS3", "space_group": "P2_1/m", "share_of_atoms": 0.4, "formation_energy_eV_per_atom": -0.947, "structure_is_from": "the Materials Project"}, {"formula": "AuNbS2", "space_group": "P6_3/mmc", "share_of_atoms": 0.4, "formation_energy_eV_per_atom": -0.955, "structure_is_by_analogy": true}, {"formula": "AuS", "space_group": "C2/m", "share_of_atoms": 0.2, "formation_energy_eV_per_atom": -0.126, "structure_is_from": "our own calculations"}], "energy_above_that_mixture_meV_per_atom": 53}, "notes_on_the_results": {"notes": ["The states at the Fermi level are averaged over about 0.1 eV. The mesh of k-points doesn't resolve so few, so they and the Sommerfeld coefficient are only rough.", "Through its 6 S, Au shares edges with 2 Au and 6 Nb, and corners with 2 Au (Au–S–Au 108°) and 4 Nb. Through its 8 S, Nb shares faces with 2 Nb, edges with 6 Au and 4 Nb, and corners with 4 Au.", "No lower state came from starting with parallel spins.", "It has no gap, as the valence and conduction bands overlap, by at least 0.06 eV.", "With spin–orbit coupling it has no gap, as the valence and conduction bands overlap by at least 0.06 eV. Without it there is none, as they overlap by at least 0.06 eV. The two overlaps come from different k-points, so a change in them needn't all be the coupling's.", "Its bands, in r²SCAN, touch or overlap only slightly, and that functional can close a real gap."]}, "run_times": {"relaxation_and_ground_state": ["The learned potential PET-MAD, first guess at the structure, which DFT may not use (10 atoms): 12 s on 4 vCPUs (Intel Xeon).", "r²SCAN single point, 5 runs (10 atoms): from 10 s (60 k-points, spin-polarised) to 31 s (540 k-points) on 4 vCPUs (AMD EPYC), summing to 96 s.", "r²SCAN relaxation (10 atoms, 270 k-points, 5 steps): 13 s on 16 vCPUs (AMD EPYC).", "r²SCAN single point with band energies, 2 runs (10 atoms, 270 k-points): 13 s (bands at 236 k-points) and 17 s (bands at 701 k-points) on 16 vCPUs (AMD EPYC).", "r²SCAN single point with band energies (10 atoms, 270 k-points, bands at 12 k-points): 12 s on 4 vCPUs (AMD EPYC).", "r²SCAN single point with density of states (10 atoms, 108 k-points, 864-point k-mesh for the density of states): 7 s on 16 vCPUs (AMD EPYC).", "r²SCAN+SOC single point with density of states (10 atoms, 108 k-points, 864-point k-mesh for the density of states): 63 s on 16 vCPUs (AMD EPYC).", "r²SCAN+SOC single point with band energies (10 atoms, 108 k-points, bands at 13 k-points): 9 s on 16 vCPUs (AMD EPYC).", "Together these used 41 vCPU-minutes."]}}